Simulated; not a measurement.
{"formula": "YPd5Ga2", "space_group": "Immm", "property": "relaxed structure and formation energy", "method": {"name": "r²SCAN", "program": "dft", "known_error": "On alloys and other crystals with few anions or none in our tests, it missed measured formation enthalpies by 0.05 eV per atom and volumes by 1.5% on average. Its competing phases and elements may have used any of our builds. Put on one zero, their energies agreed within 0.13 meV per atom in nine of ten, but about one magnetic run in fifty ended in another state."}, "notes": ["A learned potential took the relaxation's first steps, and DFT finished it. No distortion of lower symmetry was looked for, except any that an order of spins or orbitals brings, so the crystal may be unstable against one.", "The hull is built from a list of measured and predicted phases of these elements, in the same method. Most of those were relaxed by a learned potential and then loosely by DFT, which in a few left the potential's cell as it was.", "In our tests the cohesive energies of 22 transition metals missed by 0.4 eV per atom on average, and a compound carries its elements' errors in proportion.", "The states at the Fermi level are averaged over about 0.1 eV.", "A label such as Pd1 counts that element's sites, in the structure's order.", "The formation energy is relative to hcp Y (ferromagnetic in r²SCAN, unlike the real metal; the moments lower that metal by about 40 meV per Y atom), fcc Pd (ferromagnetic in r²SCAN, unlike the real metal; the moments lower that metal by about 10 meV per Pd atom) and α-Ga."], "values": {"formation_energy_eV_per_atom": -0.708, "energy_above_hull_meV_per_atom": 95, "cohesive_energy_eV_per_atom": 4.49, "band_gap_eV": 0.0, "states_at_fermi_level_per_eV_per_atom": 0.42, "unenhanced_sommerfeld_coefficient_mJ_per_K2_per_mol_of_atoms": 1.0, "density_g_per_cm3": 9.27, "volume_Å3_per_atom": 17.03, "magnetic_order": "none", "dimensions_of_bonding": 3, "is_polar": false, "nearest_neighbours_Å": {"Pd–Ga": 2.41, "Y–Pd": 3.17}, "neighbours": {"Y": "10 Pd (8 at 3.17 and 2 at 3.51 Å) and 4 Ga at 3.24 Å", "Pd1": "2 Ga at 2.46 Å (180° apart), 8 Pd at 2.77 Å and 2 Y at 3.51 Å", "Pd2": "3 Ga (1 at 2.41 and 2 at 2.60 Å), 6 Pd at 2.77 to 3.02 Å and 2 Y at 3.17 Å", "Ga": "7 Pd (2 at 2.41, 1 at 2.46 and 4 at 2.60 Å) and 2 Y at 3.24 Å"}, "shortest_distances_of_other_pairs_Å": {"Y–Y": 3.82, "Ga–Ga": 3.82}, "lowest_mixture_of_other_formulas": [{"formula": "YPd6Ga4", "space_group": "P-6m2", "share_of_atoms": 0.458, "formation_energy_eV_per_atom": -0.785, "structure_is_from": "Alexandria"}, {"formula": "Y4Pd12Ga", "space_group": "Im-3m", "share_of_atoms": 0.354, "formation_energy_eV_per_atom": -0.91, "structure_is_from": "Alexandria"}, {"formula": "Pd2Ga", "space_group": "Pnma", "share_of_atoms": 0.188, "formation_energy_eV_per_atom": -0.645, "structure_is_from": "the Materials Project"}], "energy_above_that_mixture_meV_per_atom": 95}, "structure": {"cell": {"a": 3.825, "b": 7.026, "c": 10.143}, "sites": [["Y", "2a", 0, 0, 0], ["Pd", "2d", 0.5, 0, 0.5], ["Pd", "8l", 0, 0.2018, 0.3605], ["Ga", "4j", 0.5, 0, 0.2578]], "relaxed_in": "r²SCAN", "before_relaxation": {"source": "a calculated one from the Alexandria database", "space_group": "Immm", "cell": {"a": 3.847, "b": 7.12, "c": 10.21}, "sites": [["Y", "2a", 0, 0, 0], ["Pd", "2d", 0.5, 0, 0.5], ["Pd", "8l", 0, 0.2021, 0.3608], ["Ga", "4j", 0.5, 0, 0.2569]]}}, "notes_on_the_results": {"notes": ["Another structure of this formula, one built by analogy with a form of YPd₅Al₂, in space group I4/mmm, lies 85 meV per atom below the crystal. That structure has a formation energy of −0.793 eV per atom and 15.9 Å³ per atom, and is listed with 8 atoms in its primitive cell. On its own mesh of k-points, that structure's gap is zero in r²SCAN.", "No lower state came from starting with parallel spins."]}, "run_times": {"relaxation_and_ground_state": ["The learned potential PET-MAD, first guess at the structure, which DFT may not use (8 atoms): 20 s on 4 vCPUs (AMD EPYC).", "r²SCAN single point, 5 runs (8 atoms): from 15 s (288 k-points, light settings) to 28 s (72 k-points, spin-polarised) on 4 vCPUs (Intel Xeon), summing to 1.8 min.", "r²SCAN relaxation, 2 runs (8 atoms, 5 steps): 8 s (288 k-points) and 11 s (675 k-points) on 16 vCPUs.", "r²SCAN single point with band energies (8 atoms, 320 k-points, bands at 286 k-points): 18 s on 16 vCPUs (Intel Xeon).", "Together these used 18 vCPU-minutes."]}}